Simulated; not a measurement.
{"material": "amorphous Si₂₁S₅₈Se₂₁", "family": "infrared chalcogenide glasses", "design": {"base": "S", "second": "Si", "second_percent": 21, "third": "Se", "third_percent": 21, "fourth": null, "fourth_percent": 0}, "nominal_atomic_percent": {"S": 58.0, "Se": 21.0, "Si": 21.0}, "method": "One cell of this glass, which learned potentials quenched from the melt and DFT then relaxed. One cell's values scatter about the glass's. The melts were cooled under a load, which was chosen to bring six trial glasses near their measured densities. So fast a quench leaves more disorder than a real glass has, and the composition may really crystallise or unmix. VASP then calculated the cells in r²SCAN+rVV10 at one k-point, without spin. A learned potential proposes how the ions follow a strain or a field, and directions in which it slides are pinned. That can leave one cell's modulus a fifth too high. The moduli are Voigt's averages, an upper bound. Neighbours are counted within 0.4 Å of the sum of their covalent radii but not across four-membered rings, and their means are over the atoms. The mean bond length averages each kind of bond's median. The formation energy is from the elements' crystals and molecules, with no correction. The electrons' responses are plain r²SCAN's. The spectrum is of independent electrons on a finer mesh, with the empty bands raised by HSE06's shift. Tauc's line is fitted where α is 100,000 to 400,000 per cm. The index is at 1550 nm, from that spectrum alone. The index leaves out the defects' absorption, below the Tauc gap or under 0.25 eV in r²SCAN. A nearly gapless cell's index can be a fifth from the others'.", "check_against_measurements": {"summary": "Against measurements on chalcogenide films and glasses, this method's mean error, and its root-mean-square error in a change, were: density 3% low and 4% (32 cases, and 1 with no value); Young's modulus 14% low and 20% (32 cases); index 7% high and 11% (18 cases); dielectric constant κ 4% high and 24% (8 cases, and 2 with no value); Tauc gap 22% low and 29% (27 cases). Over amorphous materials of all sorts, they were 1% high and 2% for 50 bond lengths, and 1% high and 13% for 53 coordination numbers. Between like materials the Tauc gap did no better than predicting no change. There were too few cases to judge dielectric constant κ. No formation energy or thermal conductivity was compared.", "properties": {"density": {"bar": "met", "least_change_taken_as_resolved": "10%"}, "Young's modulus": {"bar": "missed, with an error in a change of 20%, against a bar of 13% and 44% for predicting no change", "least_change_taken_as_resolved": "22%"}, "refractive index": {"bar": "missed, with an error in a change of 11%, against a bar of 3.5% and 22% for predicting no change", "least_change_taken_as_resolved": "13%"}, "mean bond length": {"bar": "missed, with an error in a change of 2.7% among films, against a bar of 2% and 22% for predicting no change", "least_change_taken_as_resolved": "4%"}, "mean coordination number": {"bar": "missed, with an error in a change of 13% (15% among films), against a bar of 10% and 69% for predicting no change", "least_change_taken_as_resolved": "17%"}}, "failed": {"Tauc gap, between like materials": "an error in a change of 29%, against a bar of 9% and 24% for predicting no change"}}, "atoms_in_the_cell": {"S": 58, "Se": 21, "Si": 21}, "density_g_per_cm3": 2.406, "youngs_modulus_gpa": 10.545, "mean_coordination": 2.42, "mean_bond_length_angstrom": 2.168, "formation_energy_ev_per_atom": -0.348, "bulk_modulus_gpa": 9.263, "shear_modulus_gpa": 4.024, "failures": [], "structure_from_the_learned_potential": {"cubic_cell_side_angstrom": 14.146, "positions_angstrom": {"S": [[4.65, 3.844, 0.098], [0.992, 11.441, 14.047], [13.651, 1.779, 7.746], [3.944, 7.293, 13.348], [7.642, 6.332, 8.502], [1.81, 11.919, 8.492], [4.292, 12.416, 6.284], [1.102, 4.851, 13.365], [11.798, 4.153, 0.206], [5.569, 0.316, 10.594], [11.833, 7.243, 1.187], [12.966, 11.871, 10.15], [11.443, 12.873, 12.832], [3.011, 8.616, 9.092], [4.501, 1.806, 5.82], [10.342, 11.379, 7.832], [7.261, 11.758, 8.881], [10.617, 6.627, 12.058], [0.084, 4.977, 2.528], [10.891, 4.887, 3.628], [4.142, 0.877, 11.961], [7.983, 4.112, 13.666], [10.165, 0.526, 6.262], [1.875, 3.689, 5.863], [9.065, 3.844, 10.38], [0.999, 0.77, 0.57], [3.613, 13.353, 1.679], [13.852, 0.983, 11.274], [9.582, 4.468, 6.703], [7.397, 8.748, 2.057], [14.008, 6.355, 12.612], [1.601, 3.811, 11.712], [10.985, 0.643, 9.81], [3.824, 10.065, 1.454], [6.789, 1.102, 0.731], [3.704, 12.608, 8.254], [0.651, 11.284, 3.069], [1.191, 8.193, 1.357], [5.419, 10.758, 5.942], [3.114, 2.208, 8.996], [5.937, 10.141, 12.769], [4.518, 4.894, 7.777], [6.855, 9.232, 11.143], [10.074, 10.009, 11.131], [6.103, 10.151, 9.47], [13.059, 12.635, 6.523], [12.482, 3.96, 9.774], [10.47, 7.919, 6.77], [7.429, 0.879, 11.329], [6.78, 11.949, 13.16], [7.103, 2.591, 8.15], [10.291, 12.048, 4.338], [3.158, 2.618, 2.697], [12.712, 8.238, 9.578], [2.612, 5.284, 10.579], [5.653, 3.934, 11.057], [8.372, 11.048, 7.283], [12.862, 9.444, 12.663]], "Se": [[13.147, 10.41, 6.068], [9.976, 1.167, 2.588], [7.153, 14.069, 4.224], [4.326, 6.498, 2.449], [1.339, 0.318, 4.359], [11.832, 6.796, 8.184], [8.468, 11.659, 0.448], [13.958, 6.241, 4.345], [7.015, 3.599, 3.018], [1.888, 7.756, 7.347], [7.425, 7.201, 5.18], [1.837, 10.198, 9.954], [1.062, 10.24, 5.049], [3.072, 13.039, 12.156], [14.008, 3.975, 8.085], [4.212, 9.348, 4.711], [7.393, 10.943, 2.395], [3.797, 7.471, 6.023], [7.327, 6.218, 14.074], [12.436, 4.752, 5.306], [8.857, 7.747, 3.304]], "Si": [[8.878, 6.526, 6.766], [11.812, 11.069, 11.753], [1.69, 10.253, 1.549], [12.085, 6.103, 13.534], [5.079, 5.906, 0.363], [10.961, 12.696, 6.266], [2.205, 13.203, 0.087], [2.702, 2.094, 4.699], [12.322, 13.676, 11.054], [3.512, 3.143, 7.132], [12.724, 1.856, 9.67], [7.71, 1.455, 2.639], [4.048, 4.012, 9.667], [8.361, 4.306, 8.42], [12.185, 5.287, 1.988], [2.243, 0.735, 2.308], [9.432, 13.995, 4.356], [6.564, 3.208, 0.811], [7.246, 2.716, 10.275], [11.497, 8.426, 11.344], [3.309, 8.014, 1.113]]}}, "structure_relaxed_by_dft": {"cubic_cell_side_angstrom": 14.153, "positions_angstrom": {"S": [[4.635, 3.966, 0.101], [0.86, 11.569, 14.139], [13.756, 1.645, 7.824], [3.776, 7.388, 13.375], [7.832, 6.22, 8.648], [1.825, 11.876, 8.458], [4.194, 12.441, 6.185], [1.194, 4.632, 13.4], [11.949, 3.988, 0.223], [5.528, 0.19, 10.607], [11.692, 7.118, 1.056], [12.939, 11.661, 9.943], [11.014, 12.427, 12.434], [3.171, 8.666, 9.105], [4.5, 1.883, 5.784], [10.296, 11.458, 7.705], [7.197, 12.01, 8.711], [10.824, 6.273, 11.889], [0.101, 5.063, 2.491], [10.929, 4.951, 3.657], [4.107, 0.862, 11.931], [7.974, 4.395, 13.711], [10.228, 0.644, 6.212], [1.889, 3.786, 5.961], [9.137, 3.591, 10.426], [0.919, 0.878, 0.625], [3.548, 13.483, 1.714], [13.617, 0.674, 11.339], [9.691, 4.376, 6.768], [7.264, 8.834, 2.318], [0.072, 6.305, 12.903], [1.557, 3.748, 11.63], [10.915, 0.442, 9.586], [3.72, 10.172, 1.463], [6.866, 1.31, 0.686], [3.667, 12.713, 8.145], [0.646, 11.397, 3.195], [1.067, 8.322, 1.454], [5.331, 10.759, 5.942], [3.18, 2.182, 8.987], [5.853, 10.419, 12.855], [4.617, 4.892, 7.859], [7.071, 9.796, 11.333], [10.244, 9.414, 10.526], [6.223, 10.404, 9.554], [13.081, 12.718, 6.542], [12.403, 3.736, 9.835], [10.63, 7.841, 6.839], [7.415, 0.688, 11.295], [6.489, 12.228, 13.568], [7.144, 2.515, 8.143], [10.369, 12.212, 4.244], [3.097, 2.753, 2.718], [13.167, 7.813, 9.502], [2.67, 5.213, 10.619], [5.711, 3.76, 11.102], [8.309, 11.226, 7.167], [12.819, 9.246, 12.492]], "Se": [[13.144, 10.479, 6.165], [10.021, 1.344, 2.558], [7.205, 0.096, 4.214], [4.22, 6.609, 2.464], [1.295, 0.456, 4.402], [12.315, 6.676, 7.767], [8.201, 11.874, 0.783], [13.996, 6.293, 4.329], [7.018, 3.756, 3.027], [1.933, 7.786, 7.432], [7.528, 7.212, 5.388], [2.017, 10.257, 9.984], [1.061, 10.305, 5.135], [2.973, 13.097, 12.232], [14.023, 3.841, 8.246], [4.139, 9.361, 4.705], [7.206, 11.033, 2.723], [3.743, 7.453, 6.016], [7.224, 6.447, 0.021], [12.517, 4.738, 5.255], [8.828, 7.841, 3.439]], "Si": [[9.03, 6.433, 6.892], [11.711, 10.704, 11.385], [1.592, 10.373, 1.612], [12.181, 5.914, 13.499], [4.969, 6.04, 0.372], [10.989, 12.814, 6.197], [2.112, 13.312, 0.155], [2.674, 2.225, 4.727], [12.122, 13.386, 10.869], [3.564, 3.19, 7.159], [12.665, 1.643, 9.671], [7.752, 1.627, 2.617], [4.121, 3.947, 9.711], [8.472, 4.173, 8.482], [12.187, 5.252, 1.955], [2.189, 0.867, 2.339], [9.493, 14.152, 4.306], [6.578, 3.409, 0.811], [7.278, 2.545, 10.263], [11.749, 8.015, 11.09], [3.173, 8.126, 1.139]]}}, "run_times": ["melt and quench on a learned NEP in LAMMPS, and an anneal on PET-MAD-S 1.6, 6 runs (100 atoms): 685 to 1,274 s each on 4 vCPUs (AMD EPYC, Intel Xeon).", "r²SCAN+rVV10 relaxation in VASP, 6 runs (100 atoms): 217 to 918 s each on 16 vCPUs (AMD EPYC, Intel Xeon).", "r²SCAN response to a field in VASP, 4 runs (100 atoms): 801 to 1,768 s each on 16 vCPUs (AMD EPYC, Intel Xeon).", "r²SCAN+rVV10 force constants in VASP, 4 runs (100 atoms): 435 to 856 s each on 16 vCPUs (AMD EPYC, Intel Xeon).", "r²SCAN+rVV10 elastic constants in VASP, 5 runs (100 atoms): 698 to 1,050 s each on 16 vCPUs (AMD EPYC, Intel Xeon).", "HSE06 levels in VASP, 4 runs (100 atoms): 144 to 190 s each on 16 vCPUs (AMD EPYC, Intel Xeon).", "r²SCAN optical spectrum in VASP, 4 runs (100 atoms): 377 to 925 s each on 16 vCPUs (AMD EPYC, Intel Xeon).", "r²SCAN+rVV10 elastic constants in VASP, with no result: 759 s on 16 vCPUs (Intel Xeon)."]}